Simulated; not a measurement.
{"material": "LaB₆ on β-Ga₂O₃(100)", "family": "contacts to zinc oxide and gallium oxide", "design": {"semiconductor": "beta-Ga2O3", "face": "(100)", "contact": "LaB6"}, "name": "LaB₆ on β-Ga₂O₃(100)", "semiconductor": "beta-Ga2O3", "semiconductor_face": "(100)", "contact": "LaB6", "contact_structure": "relaxed from COD 2104747", "contact_space_group": "Pm-3m", "spin": "none, so any magnetic order is left out", "terminating_element": null, "segregated_element": null, "method": "Periodic cells of alternating semiconductor and contact, each with two interfaces and its own orientation of the contact, which takes the strain. The learned potential PET-MAD chose each cell's endings and arrangement. The DFT code then relaxed all but the semiconductor's middle in r²SCAN (PAW, 480 eV). A barrier joins r²SCAN's Fermi level to the bulk's HSE06 band edges through the electrostatic potential in that middle. It and the interface energy are means of the cell's two interfaces. The interface energy is against the bulk semiconductor and the strained contact, whose strain energy is the learned potential's, at the chemical potentials given, which are in the middle of any range that is left free, and against the pure element for any added atoms. That with no reservoir has each cell at the potentials that favour it least, of those that the two crystals allow. A relaxation has settled once its forces are under 0.12 eV/Å and the next step promises under 0.03 eV, or once they are under 0.35 eV/Å and two steps have gained under 0.03 eV.", "check_against_measurements": {"summary": "This method failed its comparison with measurements on such contacts. Against published electron barriers of 28 contacts on ZnO and β-Ga₂O₃, it was 0.57 eV off (root mean square), and 0.28 eV too low on average. The difference between two contacts was 0.75 eV off, which is worse than the 0.25 eV of predicting none, as it makes barriers vary with the metal far more than measured ones do. Compounds and interface energies are unchecked. That comparison came before the search was made to favour stoichiometric faces, and a rerun of most of its cases was still worse than predicting none. The calculated gaps of ZnO and β-Ga₂O₃ are only 2.50 and 4.19 eV, against a measured 3.35 (as quoted in Allen's thesis, University of Canterbury, 2008) and 4.88 (as quoted by Mock et al., Physical Review B 96, 245205, 2017), so hole barriers are probably too low. So these values are this method's, and aren't known to be a real contact's.", "properties": {}}, "notes": ["every interface is clean and at 0 K; the search lets the outer 3 to 4 Å of each crystal mix, which for a reactive metal can take up most or all of the contact, as that may be only 11 Å thick", "the search is short and can miss the lowest arrangement, and the barriers have no image lowering or band bending", "the k-mesh is shifted to leave out the zone's centre, so states at a band's very edge aren't sampled; a negative barrier means that the Fermi level lies in the band, and its size is rough", "in choosing the cells, any more or less O than a stoichiometric face has was priced at whichever end of the semiconductor's range of chemical potentials favours it least"], "caution": "Some of these results are doubtful; see the notes after them.", "electron_barrier_eV": 0.17, "hole_barrier_eV": 4.02, "hse06_band_gap_eV": 4.19, "interface_energy_J_per_m2": -1.71, "interface_energy_with_no_reservoir_J_per_m2": 0.87, "values_are": "means over the cells", "cells_without_a_result": 0, "barrier_standard_error_eV": 0.49, "barrier_standard_error_is": "from the difference between a cell's two interfaces", "chemical_potentials_against_the_elements_eV": {"Ga": -2.61, "O": -1.74, "La": -2.2, "B": -0.37}, "cells": [{"contact_face": "(100)", "contact_strains_percent": [3.5, -1.1], "area_angstrom2": 35.3, "formula": "B36Ga36La8O58", "electron_barrier_eV": 0.17, "hole_barrier_eV": 4.02, "interface_energy_J_per_m2": -1.71, "rough_electron_barriers_at_the_semiconductors_upper_and_lower_faces_from_the_field_in_its_middle_eV": [-0.32, 0.66], "k_mesh": [6, 4, 1], "largest_force_eV_per_angstrom": 0.088, "relaxation_settled": true, "thickest_mixed_layer_angstrom": 0.1, "contact_atoms": 44, "contact_atoms_over_3.6_angstrom_from_the_semiconductors": 24, "structure_from_the_learned_potential": {"lattice_angstrom": [[0.0, 5.808, 0.0], [-6.077, 0.0, 0.0], [1.439, 1.441, 41.921]], "species": ["B", "B", "B", "B", "B", "B", "B", "B", "B", "B", "La", "La", "Ga", "Ga", "O", "O", "O", "O", "O", "O", "O", "O", "Ga", "Ga", "Ga", "Ga", "O", "O", "O", "O", "Ga", "Ga", "Ga", "Ga", "O", "O", "O", "O", "O", "O", "O", "O", "Ga", "Ga", "Ga", "Ga", "O", "O", "O", "O", "Ga", "Ga", "Ga", "Ga", "O", "O", "O", "O", "O", "O", "O", "O", "Ga", "Ga", "Ga", "Ga", "O", "O", "O", "O", "Ga", "Ga", "Ga", "Ga", "O", "O", "O", "O", "O", "O", "O", "O", "Ga", "Ga", "Ga", "Ga", "O", "O", "O", "O", "Ga", "Ga", "O", "Ga", "Ga", "O", "O", "O", "O", "O", "Ga", "Ga", "O", "O", "La", "La", "O", "O", "B", "B", "B", "B", "B", "B", "B", "B", "B", "B", "B", "B", "La", "La", "B", "B", "B", "B", "B", "B", "B", "B", "B", "B", "B", "B", "La", "La", "B", "B"], "cartesian_positions_angstrom": [[-3.671, 3.505, -16.374], [-0.632, 2.352, -16.375], [-5.456, 3.504, -16.374], [-2.418, 2.354, -16.374], [-0.638, 0.6, -16.343], [-3.675, 5.257, -16.345], [-2.414, 0.601, -16.343], [-5.453, 5.257, -16.344], [-4.56, 4.351, -15.133], [-1.522, 1.51, -15.132], [-1.546, 4.301, -14.103], [-4.587, 1.549, -14.091], [-1.578, 1.322, -12.975], [-4.612, 4.516, -12.971], [-0.023, 0.031, -13.002], [-3.058, 0.016, -13.002], [-6.049, 2.975, -12.811], [-3.025, 2.908, -12.812], [-1.516, 1.521, -11.051], [-4.552, 4.34, -11.036], [-4.56, 1.698, -10.931], [-1.522, 4.158, -10.902], [-0.006, 2.921, -10.833], [-3.046, 2.936, -10.833], [-4.552, 0.12, -10.004], [-1.514, 5.749, -9.999], [-3.034, 0.056, -8.989], [-6.072, 0.053, -8.989], [-6.078, 2.902, -8.908], [-3.042, 2.903, -8.908], [-1.521, 2.927, -7.854], [-4.56, 2.926, -7.851], [-3.039, 5.745, -7.034], [-6.076, 5.745, -7.033], [-4.557, 4.536, -6.986], [-1.519, 4.54, -6.994], [-4.557, 1.339, -6.889], [-1.519, 1.343, -6.888], [-3.038, 0.153, -5.058], [0.0, 0.153, -5.057], [-3.038, 2.77, -4.931], [0.0, 2.77, -4.931], [-1.519, 1.561, -4.864], [-4.557, 1.561, -4.864], [-3.038, 4.38, -4.054], [0.0, 4.38, -4.054], [-1.519, 4.423, -3.02], [-4.557, 4.423, -3.02], [-1.519, 1.426, -2.931], [-4.557, 1.426, -2.931], [0.0, 1.469, -1.897], [-3.038, 1.469, -1.897], [-1.519, 4.288, -1.087], [-4.557, 4.288, -1.087], [0.0, 3.079, -1.02], [-3.038, 3.079, -1.02], [0.0, 5.69, -0.913], [-3.038, 5.69, -0.913], [-1.519, 4.504, 0.913], [-4.557, 4.504, 0.913], [-1.519, 1.308, 1.02], [-4.557, 1.308, 1.02], [0.0, 0.099, 1.087], [-3.038, 0.099, 1.087], [-1.519, 2.918, 1.897], [-4.557, 2.918, 1.897], [0.0, 2.961, 2.931], [-3.038, 2.961, 2.931], [0.0, 5.772, 3.02], [-3.038, 5.772, 3.02], [-4.557, 0.006, 4.054], [-1.519, 0.006, 4.054], [0.0, 2.826, 4.864], [-3.038, 2.826, 4.864], [-4.557, 1.616, 4.931], [-1.519, 1.616, 4.931], [-4.558, 4.237, 5.068], [-1.517, 4.237, 5.068], [-6.075, 3.049, 6.905], [-3.037, 3.047, 6.91], [-3.04, 5.668, 7.013], [-0.001, 5.667, 7.04], [-4.559, 4.458, 7.021], [-1.523, 4.459, 7.021], [-3.024, 1.466, 7.881], [-6.062, 1.48, 7.89], [-1.508, 1.493, 8.965], [-4.54, 1.485, 8.966], [-4.572, 4.326, 8.98], [-1.537, 4.336, 8.981], [-0.018, 4.504, 9.954], [-3.057, 4.227, 9.969], [-6.066, 0.236, 10.946], [-1.481, 1.515, 10.899], [-4.522, 1.424, 10.9], [-3.026, 2.7, 10.987], [-3.062, 5.791, 11.056], [-0.02, 2.947, 11.062], [-1.6, 1.312, 12.876], [-4.645, 1.604, 12.88], [-2.745, 5.548, 12.899], [-5.783, 3.186, 12.902], [-1.32, 4.372, 13.33], [-4.36, 4.365, 13.329], [-2.756, 2.725, 14.418], [-5.791, 0.195, 14.448], [-0.164, 2.573, 14.699], [-3.205, 0.352, 14.7], [-0.082, 2.848, 16.073], [-3.119, 0.08, 16.073], [-5.273, 3.805, 17.187], [-2.233, 4.934, 17.19], [-4.03, 4.943, 17.192], [-0.992, 3.794, 17.191], [-5.264, 2.037, 17.289], [-2.226, 0.893, 17.288], [-4.022, 0.899, 17.293], [-0.984, 2.031, 17.294], [-3.127, 5.776, 18.477], [-0.088, 2.963, 18.477], [-3.113, 2.916, 19.241], [-0.076, 5.816, 19.241], [-3.124, 5.789, 20.158], [-0.086, 2.952, 20.157], [-4.016, 0.89, 21.376], [-0.979, 3.798, 21.408], [-4.017, 4.945, 21.409], [-0.978, 2.044, 21.378], [-2.235, 0.889, 21.378], [-5.272, 3.796, 21.409], [-2.234, 4.946, 21.411], [-5.274, 2.044, 21.38], [-3.126, 5.838, 22.634], [-0.088, 2.903, 22.634], [-3.107, 2.912, 23.537], [-0.068, 5.82, 23.537], [-3.125, 5.838, 24.316], [-0.087, 2.902, 24.317]]}, "structure_relaxed_in_r2scan": {"lattice_angstrom": [[0.0, 5.808, 0.0], [-6.077, 0.0, 0.0], [1.463, 1.433, 41.836]], "species": ["B", "B", "B", "B", "B", "B", "B", "B", "B", "B", "La", "La", "Ga", "Ga", "O", "O", "O", "O", "O", "O", "O", "O", "Ga", "Ga", "Ga", "Ga", "O", "O", "O", "O", "Ga", "Ga", "Ga", "Ga", "O", "O", "O", "O", "O", "O", "O", "O", "Ga", "Ga", "Ga", "Ga", "O", "O", "O", "O", "Ga", "Ga", "Ga", "Ga", "O", "O", "O", "O", "O", "O", "O", "O", "Ga", "Ga", "Ga", "Ga", "O", "O", "O", "O", "Ga", "Ga", "Ga", "Ga", "O", "O", "O", "O", "O", "O", "O", "O", "Ga", "Ga", "Ga", "Ga", "O", "O", "O", "O", "Ga", "Ga", "O", "Ga", "Ga", "O", "O", "O", "O", "O", "Ga", "Ga", "O", "O", "La", "La", "O", "O", "B", "B", "B", "B", "B", "B", "B", "B", "B", "B", "B", "B", "La", "La", "B", "B", "B", "B", "B", "B", "B", "B", "B", "B", "B", "B", "La", "La", "B", "B"], "cartesian_positions_angstrom": [[-3.663, 3.508, -16.354], [-0.625, 2.36, -16.355], [-5.45, 3.508, -16.354], [-2.412, 2.36, -16.354], [-0.628, 0.602, -16.338], [-3.667, 5.266, -16.338], [-2.409, 0.602, -16.338], [-5.447, 5.266, -16.338], [-4.556, 4.367, -15.115], [-1.518, 1.502, -15.115], [-1.519, 4.335, -14.112], [-4.557, 1.532, -14.106], [-1.519, 1.356, -12.967], [-4.557, 4.509, -12.965], [0.0, 0.03, -12.968], [-3.037, 0.03, -12.968], [-6.075, 2.938, -12.786], [-3.037, 2.94, -12.786], [-1.52, 1.536, -11.011], [-4.559, 4.331, -11.002], [-4.559, 1.709, -10.868], [-1.521, 4.155, -10.841], [-0.002, 2.931, -10.831], [-3.04, 2.931, -10.831], [-4.559, 0.111, -10.0], [-1.521, 5.764, -9.996], [-3.04, 0.052, -8.963], [-6.078, 0.053, -8.963], [-6.077, 2.908, -8.876], [-3.04, 2.908, -8.876], [-1.521, 2.936, -7.848], [-4.559, 2.93, -7.846], [-3.04, 5.744, -7.034], [-6.077, 5.744, -7.034], [-4.559, 4.533, -6.943], [-1.521, 4.539, -6.946], [-4.558, 1.339, -6.862], [-1.52, 1.344, -6.862], [-3.039, 0.164, -5.023], [-0.001, 0.164, -5.023], [-3.038, 2.77, -4.931], [0.0, 2.77, -4.931], [-1.519, 1.561, -4.864], [-4.557, 1.561, -4.864], [-3.038, 4.38, -4.054], [0.0, 4.38, -4.054], [-1.519, 4.423, -3.02], [-4.557, 4.423, -3.02], [-1.519, 1.426, -2.931], [-4.557, 1.426, -2.931], [0.0, 1.469, -1.897], [-3.038, 1.469, -1.897], [-1.519, 4.288, -1.087], [-4.557, 4.288, -1.087], [0.0, 3.079, -1.02], [-3.038, 3.079, -1.02], [0.0, 5.69, -0.913], [-3.038, 5.69, -0.913], [-1.519, 4.504, 0.913], [-4.557, 4.504, 0.913], [-1.519, 1.308, 1.02], [-4.557, 1.308, 1.02], [0.0, 0.099, 1.087], [-3.038, 0.099, 1.087], [-1.519, 2.918, 1.897], [-4.557, 2.918, 1.897], [0.0, 2.961, 2.931], [-3.038, 2.961, 2.931], [0.0, 5.772, 3.02], [-3.038, 5.772, 3.02], [-4.557, 0.006, 4.054], [-1.519, 0.006, 4.054], [0.0, 2.826, 4.864], [-3.038, 2.826, 4.864], [-4.557, 1.616, 4.931], [-1.519, 1.616, 4.931], [-4.56, 4.231, 5.048], [-1.521, 4.231, 5.048], [-6.082, 3.043, 6.886], [-3.044, 3.046, 6.888], [-3.047, 5.674, 6.983], [-0.01, 5.67, 6.998], [-4.566, 4.46, 7.023], [-1.53, 4.46, 7.023], [-3.034, 1.464, 7.895], [-6.072, 1.47, 7.899], [-1.516, 1.494, 8.946], [-4.55, 1.478, 8.946], [-4.588, 4.328, 8.955], [-1.551, 4.342, 8.956], [-0.033, 4.492, 9.953], [-3.072, 4.232, 9.962], [-6.083, 0.251, 10.875], [-1.486, 1.526, 10.926], [-4.526, 1.405, 10.925], [-3.044, 2.676, 10.904], [-3.074, 5.773, 11.042], [-0.034, 2.959, 11.05], [-1.622, 1.326, 12.845], [-4.665, 1.591, 12.846], [-2.738, 5.552, 12.912], [-5.775, 3.179, 12.914], [-1.315, 4.37, 13.338], [-4.352, 4.36, 13.338], [-2.724, 2.748, 14.537], [-5.764, 0.176, 14.538], [-0.16, 2.546, 14.664], [-3.198, 0.378, 14.663], [-0.046, 2.84, 16.038], [-3.084, 0.084, 16.038], [-5.231, 3.799, 17.155], [-2.193, 4.934, 17.155], [-3.99, 4.938, 17.162], [-0.952, 3.795, 17.162], [-5.229, 2.025, 17.251], [-2.19, 0.899, 17.25], [-3.986, 0.898, 17.266], [-0.948, 2.027, 17.266], [-3.088, 5.778, 18.432], [-0.05, 2.955, 18.432], [-3.092, 2.92, 19.359], [-0.055, 5.813, 19.359], [-3.089, 5.789, 20.097], [-0.051, 2.944, 20.098], [-3.993, 0.894, 21.333], [-0.954, 3.801, 21.345], [-3.993, 4.933, 21.345], [-0.954, 2.031, 21.333], [-2.192, 0.895, 21.334], [-5.23, 3.801, 21.348], [-2.191, 4.932, 21.348], [-5.23, 2.031, 21.334], [-3.093, 5.828, 22.582], [-0.054, 2.906, 22.582], [-3.092, 2.904, 23.34], [-0.053, 5.83, 23.34], [-3.094, 5.827, 24.245], [-0.056, 2.907, 24.245]]}}], "notes_on_the_results": {"notes": ["in cell 1 one or more of the contact's atoms have at least four O neighbours, as in their oxide, which the mixed layer's thickness can miss; the barrier is that of this reacted interface", "in cell 1 the two interfaces together hold much more O than the semiconductor's formula gives, as the search could add and remove atoms; a real contact with less O to draw on could have another barrier", "at electron barriers under 0.31 eV the Fermi level is inside r²SCAN's own conduction band, whose electrons may hold the barrier up", "a negative interface energy may mean that the two crystals gain by reacting, or may come from where a free chemical potential was put in its range. The barrier is that of the arrangements found, and another search could give a different one", "the search could add or remove atoms at the chemical potentials given, as if from a reservoir, and the interface energy includes what that gained; had the two crystals been their only source, with pure elements left over, the same cells would give 0.87 J/m², or less if those elements reacted in turn", "the valence edge is the highest level on the k-mesh, without spin–orbit coupling, so the gap and the hole barrier may be a little over this method's converged values"]}, "run_times": ["structure search with the learned potential PET-MAD (138 atoms): 746 s on 16 vCPUs (AMD EPYC).", "r²SCAN relaxation (138 atoms): 135 s on 16 vCPUs (AMD EPYC).", "r²SCAN single point (138 atoms): 360 s on 16 vCPUs (AMD EPYC)."]}